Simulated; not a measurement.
{"formula": "Sr2CaWO6", "space_group": "P2_1/c", "property": "an insulator's quasiparticle gap, as photoemission measures it", "method": {"name": "G₀W₀, starting from the crystal as relaxed in r²SCAN", "program": "dft", "settings": {"start": "HSE06"}, "as_run": ["G₀W₀ from HSE06, by the DFT code, on the structure that r²SCAN relaxed in the DFT code, with the screening's full dependence on frequency and without spin–orbit coupling or phonons."], "by_quantity": ["band gap, least direct gap: G₀W₀ from HSE06"], "in_general": "One step of many-body perturbation theory corrects a starting functional's band edges for screened exchange and correlation. Excitons, phonons and spin–orbit coupling, which usually lower absorption edges, are left out. Started from r²SCAN it averaged 0.1 eV above 24 simple solids' measured gaps, and started from HSE06 0.3, scattering by 0.2. From r²SCAN, shallow filled d levels left gaps too narrow, by 1.4 eV in CuCl and 0.5 in ZnO, probably partly because our basis is incomplete. The DFT code calculates the quasiparticle levels. Our own scripts extrapolate them in plane waves and k-points, interpolate the corrections onto the crystal's denser bands, and for heavy atoms may estimate spin–orbit coupling from its effect in r²SCAN."}, "notes": ["G₀W₀ from HSE06, by the DFT code, on the structure that r²SCAN relaxed in the DFT code, with the screening's full dependence on frequency and without spin–orbit coupling or phonons."], "caution": "Some of these results are doubtful; see the notes after them.", "values": {"band_gap_by_G₀W₀_from_HSE06_in_eV": 5.59, "least_direct_gap_by_G₀W₀_from_HSE06_in_eV": 5.63, "excess_of_the_least_direct_gap_over_the_band_gap_by_G₀W₀_from_HSE06_in_eV": 0.03}, "structure": {"cell": {"a": 5.759, "b": 5.876, "c": 10.026, "beta": 125.22}, "sites": [["Sr", "4e", 0.2391, 0.0426, 0.7485], ["Ca", "2a", 0, 0, 0], ["W", "2d", 0.5, 0, 0.5], ["O", "4e", 0.1918, 0.1874, 0.4602], ["O", "4e", 0.2691, 0.7325, 0.4524], ["O", "4e", 0.3557, 0.0271, 0.2733]], "relaxed_in": "r²SCAN", "starting_structure": "a measured one from the Crystallography Open Database"}, "notes_on_the_results": {"notes": ["Band gap by G₀W₀: 5.59 eV, indirect, from the zone-boundary point k = (0.5, 0, −1) to Γ. The least direct gap is 5.63 eV, at Γ. Other k-points, in another valley or along a flat band, lie so near an edge in energy that whether the gap is direct is too close to tell. Taken at face value, the valence band is 0.01 eV lower at the zone-boundary point k = (0, 0.5, 0.5) than at the zone-boundary point k = (0.5, 0, −1). In r²SCAN the valence-band top is at a point near k = (0.02, 0.37, 0.22), where G₀W₀'s band is too near its own top to tell which is higher. Here k is in the reciprocal axes of the conventional cell.", "In HSE06, G₀W₀'s two edge states lie 4.65 eV apart. With bare exact exchange in place of HSE06's exchange and correlation they would lie 13.6 eV apart, so screening takes back 8.0 eV. The quasiparticles' weights Z are 0.78 at the top and 0.83 at the bottom.", "Convergence: 24 k-points, with the screening and the empty bands cut off at 100 eV, give an unconverged 5.38 eV. Extrapolating the mesh, from 8 and 24 points, changes that by 0.00 eV. Extrapolating the basis, by runs with harder PAW files and cutoffs of up to 260 eV on a coarser mesh, from r²SCAN, and by a remainder that is fitted to higher cutoffs in small cells, changes it by +0.22 eV. An edge lies between the mesh's points, where the correction is interpolated. The numerical error is about ±0.07 eV, mostly from the basis.", "Spin–orbit coupling narrows r²SCAN's gap by 0.05 eV."], "on_the_method": {"caveats": ["An edge lies between the mesh's points, where the correction is interpolated. The numerical error is about ±0.07 eV, mostly from the basis."], "uncertainty_of_the_calculation": {"band gap": "0.07 eV"}}}, "run_times": {"this_calculation": ["G₀W₀@HSE06 quasiparticle energies with their ground state (20 atoms, 8 k-points, 709 bands, 100 eV screening cutoff): 67 s on 4 vCPUs (AMD EPYC).", "G₀W₀@HSE06 quasiparticle energies with their ground state (20 atoms, 24 k-points, 709 bands, 100 eV screening cutoff): 1.9 min on 16 vCPUs (AMD EPYC).", "G₀W₀@r²SCAN quasiparticle energies with their ground state, 3 runs (20 atoms, 2 k-points): from 10 s (709 bands, 100 eV screening cutoff) to 40 s (1,428 bands, 165 eV screening cutoff) on 4 vCPUs (AMD EPYC), summing to 71 s.", "G₀W₀@r²SCAN quasiparticle energies with their ground state (20 atoms, 2 k-points, 2,733 bands, 260 eV screening cutoff): 44 s on 16 vCPUs (AMD EPYC).", "r²SCAN single point with band energies, 2 runs (20 atoms, 36 k-points): 8 s (bands at 1 k-point) and 9 s (bands at 8 k-points) on 4 vCPUs (AMD EPYC).", "r²SCAN+SOC single point with band energies (20 atoms, 36 k-points, with a search for the band edges over many further k-points): 18 s on 16 vCPUs (AMD EPYC).", "Together these used 58 vCPU-minutes."]}}